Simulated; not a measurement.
{"formula": "K2InNpCl6", "space_group": "C2/m", "property": "refractive index and optical absorption", "method": {"name": "r²SCAN+rVV10 by independent particles, moved to HSE06's gap, without excitons, local fields, phonons or spin–orbit coupling", "program": "dft", "known_error": "We have no test on magnets, and in our tests on 54 other crystals with direct gaps over 1.2 eV, it missed the refractive index measured below the gap by 3% on average."}, "notes": ["In a magnet one shift for all transitions is crude, and those within an ion's own shell, which colour many such crystals, are missing. With Np, spin–orbit coupling could lower the edge by anything from almost nothing to about 1.2 eV, and no value from this spectrum is corrected for that. If p, d or f levels of Np form a band edge, spin–orbit coupling mixes them, which can brighten a weak or forbidden transition, though not one that parity forbids, and can shrink the spread between polarisations. r²SCAN+rVV10 misplaces the f levels of Np, so the transitions from or to them are unreliable.", "Spin–orbit coupling, which is left out, splits a partly filled f shell, and may change the gap and this spectrum markedly.", "The onsets share the error of HSE06's gap. We have no test on such magnets, and in our tests on four magnetic dioxides of actinides HSE06 missed the measured gap by 0.3 eV on average.", "Coordinates of k are in the reciprocal axes of the conventional cell.", "The remaining notes are on the crystal's structure and ground state.", "A partly filled 5f shell has several states in r²SCAN, and a calculation can end in one that is up to 0.1 eV per atom above the lowest, with another gap and another ranking of the magnetic orders.", "The ground state's moments on neptunium are the spins alone, without the orbital moments that spin–orbit coupling brings. The real moments on neptunium, and their order, may be quite different, or they may vanish.", "r²SCAN puts the filled 5f levels of neptunium too high and the empty ones too low, so the real gap may be much wider than r²SCAN's, as it was by 1.5 to 2 eV in our tests of three dioxides.", "With spin–orbit coupling a gap in r²SCAN+rVV10 is usually too narrow, so it needn't be nearer the real one than the gap without.", "r²SCAN+rVV10 can choose the wrong magnetic order, or give one to a crystal that really has none."], "caution": "Some of these results are doubtful; see the notes after them.", "structure": {"cell": {"a": 13.214, "b": 7.65, "c": 7.818, "beta": 123.08}, "sites": [["K", "4i", 0.2483, 0, 0.7209], ["In", "2a", 0, 0, 0], ["Np", "2d", 0, 0.5, 0.5], ["Cl", "4i", 0.2756, 0, 0.1421], ["Cl", "8j", 0.0834, 0.2543, 0.353]], "relaxed_in": "r²SCAN+rVV10", "starting_structure": "a calculated one from the Alexandria database"}, "values": {"refractive_index_at_long_wavelengths": 1.7, "electronic_permittivity": 2.88, "refractive_index_at_589_nm": 1.73, "refractive_index_at_589_nm_by_polarisation": {"along b": 1.72, "nearly perpendicular to the ab plane": 1.73, "at 10° from a": 1.74}, "birefringence_at_long_wavelengths": 0.021, "birefringence_at_589_nm": 0.026, "abbe_number": 30, "onset_of_direct_absorption_at_1_per_μm_eV": 4.51, "onset_above_band_gap_eV": 0.84, "onset_of_direct_absorption_at_10_per_μm_eV": 4.71, "direct_absorption_at_589_nm_per_μm": 0, "efficiency_of_an_ideal_solar_cell_0.5_μm_thick_by_direct_absorption_percent": 0.2}, "ground_state": {"method": "r²SCAN+rVV10", "program": "dft", "energy_above_hull_meV_per_atom": 100, "magnetic_order": "ferromagnetic", "kind_of_order_is_decided_in_this_method": false}, "notes_on_the_results": {"notes": ["Every transition is moved up by 1.85 eV, which makes the least direct gap 3.71 eV, as in HSE06. The band gap in HSE06 is 3.67 eV, and without phonons nothing is absorbed between the two.", "The transition across r²SCAN+rVV10's least direct gap, at the zone-boundary point k = (1, 0, −0.5), is forbidden or nearly so: its Kane energy 2|p|²/m is under 0.01 eV. The first transition at that point whose mean Kane energy is 1 eV or more lies 2.07 eV higher.", "Direct absorption that is under 1 per μm, but can still matter in a thick piece, begins at the least direct gap of 3.71 eV.", "Some polarisation reaches 1 per μm at 3.74 eV, but from 4.09 to 4.47 eV none does, and only at 4.64 eV do they all. The first polarisation lies perpendicular to the bc plane and the last along b, 90° apart. In between, the strongest absorption falls back to 0.00 per μm, at 4.32 eV.", "Up to 11 eV, the mean ε₂, smoothed by 0.1 eV, has peaks of 1.3 at 5.3 eV, 2.7 at 6.2 eV and 3.8 at 8.8 eV.", "A weaker band lies below the main absorption, and the onset at 1 per μm may be either's.", "The remaining notes are on the crystal's structure and ground state.", "The magnetic order is undecided, since the lowest states are too close to rank with confidence."]}, "run_times": {"this_property": ["HSE06 single point with band energies, 2 runs (10 atoms, 3×3×3 k-mesh, bands at 8 k-points, spin-polarised): 4.7 to 4.8 min each on 16 vCPUs (Intel Xeon).", "PBEsol+U single point, 3 runs (10 atoms, 2×2×2 k-mesh, spin-polarised): 9 to 81 s each on 4 vCPUs (Intel Xeon), summing to 2.0 min.", "PBEsol+U search for the lowest filling of the orbitals (10 atoms, 2×2×2 k-mesh, spin-polarised, light settings): 2.8 min on 4 vCPUs (Intel Xeon).", "r²SCAN+rVV10 single point with independent-particle optics, 2 runs (10 atoms, 128 k-points, spin-polarised): 68 s (1 k-point for the optics, 33 empty bands) and 5.2 min (70 empty bands, k·p interpolation between the k-points) on 16 vCPUs (Intel Xeon).", "Together these used 4.5 vCPU-hours."]}}